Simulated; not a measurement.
{"formula": "Hf2MnGa6", "space_group": "C2/m", "property": "relaxed structure and formation energy", "method": {"name": "r²SCAN", "program": "dft", "known_error": "On magnetic metals in our tests, it missed measured formation enthalpies by 0.08 eV per atom and volumes by 2% on average. Its competing phases and elements may have used any of our builds. Put on one zero, their energies agreed within 0.13 meV per atom in nine of ten, but about one magnetic run in fifty ended in another state."}, "notes": ["A learned potential took the relaxation's first steps, and DFT finished it. No distortion of lower symmetry was looked for, except any that an order of spins or orbitals brings, so the crystal may be unstable against one.", "The values with spin–orbit coupling rest on a further run, with no atom moved and the spins started along c. All the others leave it out.", "The hull is built from a list of measured and predicted phases of these elements, in the same method. Most of those were relaxed by a learned potential and then loosely by DFT, which in a few left the potential's cell as it was.", "In our tests the cohesive energies of 22 transition metals missed by 0.4 eV per atom on average, and a compound carries its elements' errors in proportion.", "The states at the Fermi level are averaged over about 0.1 eV.", "A label such as Ga1 counts that element's sites, in the structure's order.", "The formation energy is relative to hcp Hf, antiferromagnetic δ-Mn (lower in r²SCAN than its usual form) and α-Ga.", "Our list of phases has no other structure of this formula, so none was compared.", "r²SCAN can give a metal moments that are too large, or that the real one lacks, and can choose the wrong order."], "structure": {"cell": {"a": 10.341, "b": 5.367, "c": 5.487, "beta": 99.78}, "sites": [["Hf", "4i", 0.363, 0, 0.1505], ["Mn", "2a", 0, 0, 0], ["Ga", "4i", 0.1632, 0, 0.7297], ["Ga", "8j", 0.1196, 0.2629, 0.3341]], "relaxed_in": "r²SCAN", "before_relaxation": {"source": "a calculated one from the Alexandria database", "space_group": "C2/m", "cell": {"a": 10.341, "b": 5.4, "c": 5.53, "beta": 100.05}, "sites": [["Hf", "4i", 0.365, 0, 0.1503], ["Mn", "2a", 0, 0, 0], ["Ga", "4i", 0.1618, 0, 0.7349], ["Ga", "8j", 0.1193, 0.2602, 0.3321]]}}, "values": {"formation_energy_eV_per_atom": -0.312, "energy_above_hull_meV_per_atom": 90, "cohesive_energy_eV_per_atom": 3.98, "band_gap_eV": 0.0, "states_at_fermi_level_per_eV_per_atom": 0.34, "unenhanced_sommerfeld_coefficient_mJ_per_K2_per_mol_of_atoms": 0.8, "density_g_per_cm3": 9.19, "volume_Å3_per_atom": 16.67, "magnetic_order": "ferromagnetic", "kind_of_order_is_decided_in_this_method": true, "net_moment_μB_per_formula_unit": 2.98, "formation_energy_with_spin_orbit_eV_per_atom": -0.311, "band_gap_with_spin_orbit_eV": 0.0, "states_at_fermi_level_with_spin_orbit_per_eV_per_atom": 0.34, "dimensions_of_bonding": 3, "is_polar": false, "nearest_neighbours_Å": {"Mn–Ga": 2.43, "Hf–Ga": 2.79}, "neighbours": {"Hf": "11 Ga at 2.79 to 3.19 Å, 2 Mn at 3.21 Å and 1 Hf at 3.51 Å", "Mn": "6 Ga (2 at 2.43 and 4 at 2.47 Å) and 4 Hf at 3.21 Å", "Ga1": "1 Mn at 2.43 Å, 4 Ga (2 at 2.56 and 2 at 2.66 Å) and 3 Hf (2 at 2.79 and 1 at 2.83 Å)", "Ga2": "1 Mn at 2.47 Å, 5 Ga at 2.54 to 2.99 Å and 4 Hf at 2.96 to 3.19 Å"}, "lowest_mixture_of_other_formulas": [{"formula": "HfGa3", "space_group": "I4/mmm", "share_of_atoms": 0.444, "formation_energy_eV_per_atom": -0.412, "structure_is_from": "the Materials Project"}, {"formula": "HfGa2", "space_group": "I4_1/amd", "share_of_atoms": 0.333, "formation_energy_eV_per_atom": -0.501, "structure_is_from": "the Materials Project"}, {"formula": "MnGa", "space_group": "P4/mmm", "share_of_atoms": 0.222, "formation_energy_eV_per_atom": -0.236, "structure_is_from": "the Materials Project"}], "energy_above_that_mixture_meV_per_atom": 90}, "run_times": {"relaxation_and_ground_state": ["The learned potential PET-OMat, first guess at the structure, which DFT may not use (9 atoms): 9 s on 4 vCPUs (AMD EPYC).", "r²SCAN single point (9 atoms, 72 k-points, spin-polarised): 20 s on 4 vCPUs (Intel Xeon).", "r²SCAN single point, 15 runs (spin-polarised): from 10 s (9 atoms, 245 k-points, light settings) to 3.6 min (36 atoms, 200 k-points) on 16 vCPUs, summing to 12 min.", "r²SCAN relaxation, 3 runs (spin-polarised): from 22 s (9 atoms, 288 k-points, 7 steps) to 2.1 min (36 atoms, 72 k-points, 5 steps) on 16 vCPUs, summing to 3.6 min.", "r²SCAN single point with band energies (9 atoms, 800 k-points, bands at 421 k-points, spin-polarised): 35 s on 16 vCPUs (AMD EPYC).", "r²SCAN single point with density of states (9 atoms, 162 k-points, 1,296-point k-mesh for the density of states, spin-polarised): 21 s on 16 vCPUs (Intel Xeon).", "r²SCAN+SOC single point with density of states (9 atoms, 162 k-points, 1,296-point k-mesh for the density of states): 1.9 min on 16 vCPUs (Intel Xeon).", "Together these used 5.0 vCPU-hours."]}}